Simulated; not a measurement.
{"fragment": "HBr", "formula": "HBr", "covered_by": "Br*, 10 in the cell, or 7.3 a nm²", "face": "γ-TiAl(110)", "about": "Part of a network of reactions for the thermal atomic layer deposition of TiAl on itself. The slab was cut from the crystal at rev-vdW-DF2's lattice (a = 2.808, c = 4.064 Å), and is 8.4 Å thick, with its lowest 57% of atoms held and Al outermost. Its indices are those of the usual four-atom cell, whose a is √2 times that one. In rev-vdW-DF2 it had the lowest surface energy, by only 1 to 3%, of 8 endings of 5 low-index faces that aren't polar, each in its smallest cell, at chemical potentials midway between those of the film's equilibria with its two neighbouring solids. In rev-vdW-DF2's tests of this slab with Cl, CO and an adatom, a finer k-mesh than the energies' moved an energy of adsorption by up to 0.02 eV (1.3%), a wider cell (where the site was the same) by 0.02 eV (1.4%), and more held layers by 0.09 eV (6.0%), where the percentages are of those energies' mean size. The film is taken to be this form of the crystal, though it may grow in another, or be amorphous. The clean slab has no moment in rev-vdW-DF2, but r²SCAN+rVV10 has a magnetic state that is 5 meV an atom lower, which isn't used.", "method": "Plane-wave PAW DFT in our DFT code. rev-vdW-DF2 made the structures and vibrations, from starts that learned potentials proposed, and r²SCAN+rVV10, optB88-vdW and RPBE are single points on those structures. optB88-vdW is close kin to rev-vdW-DF2, so their agreement shows little. RPBE has no dispersion, so it binds large fragments too weakly, to the slab and to each other. A star marks what is adsorbed. Energies are electronic, with no zero-point energy unless they say so. PET-MAD ran with D3 dispersion. The slab is Al48Ti36, with its lowest 48 atoms held, in a cell of 1.37 nm² by 25 Å, with a dipole correction. Its k-mesh is 2×2 shifted for structures and 3×3 for energies, which are extrapolated from a Gaussian smearing of 0.2 eV. Each energy had a search for lower electronic states. rev-vdW-DF2's also tested for a magnet, and the other methods have spin only where it found one. In a bond or a structure the slab's atoms are marked (s) and the layer's (l), and z is from the slab's highest atom under the layer alone. Atoms count as bonded within 1.22 times the sum of their covalent radii plus 0.1 Å, and hollows of different stacking aren't told apart. Wavenumbers are with the slab held still, so by the reduced mass the stretch of a bond to one of its atoms is too low, by up to about half where that atom is much the lighter. The layer is held still too, so the stretch of a heavy atom's bond to one of its light atoms can be several times too low. The layer's copies are spectators, and whatever the equation names is added to them. Every structure has that same count, which stay whole on the slab but are arranged anew, and its energy is taken against the layer alone, as its own search arranged it, which needn't be the lowest way. What is added can squeeze the spectators into the rest of a small cell, which can cost more than on a wide face at this coverage. Only a metal atom that is added, bare or in a complex, may bond to spectators, and not if one of its ligands is their like. Any other bond to one counts as another species, and so as another step. Whether such a layer would form, or last at a process's temperature, isn't tested here.", "the_layer_alone_in_rev-vdW-DF2": {"copies_by_their_bonds": {"Br to 2 Al": 4, "Br to 1 Al": 3, "Br to 1 Al and 2 Ti": 2, "Br to 1 Al and 1 Ti": 1}, "it_rebuilds_the_face": "It moves atoms of the slab by up to about 1.3 Å."}, "known_errors": ["Against 9 binding energies of H, O and small molecules on Ru, Rh and Ir, derived from measurements, the mean absolute error was 0.33 eV (29% of the mean size) in rev-vdW-DF2, 0.49 (43%) in r²SCAN+rVV10, 0.33 (29%) in optB88-vdW and 0.29 (25%) in RPBE. In rev-vdW-DF2, all of them were too strong. RPBE's error is mostly that of NH₃ and two alkanes, which it binds too weakly or not at all. In rev-vdW-DF2, 7 differences between them of over 0.2 eV (0.61 on average) were 25% off, and 100% had the right sign. So rev-vdW-DF2 missed our pass mark (0.2 eV and 25%, with differences under 50% off and 85% right in sign). Trends between faces are barely tested. No measured case had a halogen, a precursor or a large ligand, or was on Mo or a compound.", "That check is of clean faces. Among spectators only two values were checked, water's binding among O on Ru and CO's barrier to burning among O on Rh (with 0.44 of a layer, against the measured 0.5), and the mean absolute error was 0.18 eV (20% of the mean size) in rev-vdW-DF2, 0.33 (37%) in r²SCAN+rVV10, 0.18 (21%) in optB88-vdW and 0.27 (30%) in RPBE. These are too few for a pass.", "A lower arrangement may exist. A fragment that is no step's reactant has seldom had such a start.", "Of 161 random states and tops on covered faces, a search twice as long from another seed found one lower by over 0.1 eV for 29 (18%), by 1.12 eV at most, and only a higher one for 25. It found one for 1 of the 2 that had none.", "In 14 random cases with no spin in the narrower cells, VASP's r²SCAN+rVV10 gave the saddles' heights over their two ends within 0.008 eV of this program's on average (1.0% of their mean size), and 0.04 eV at worst."], "search": "The learned potential PET-MAD relaxed 124 starts, and then 64 changes to the lowest. Some were set aside, as it bonded to a spectator (35 starts); it broke up (20 starts); one of the slab's atoms left its site (18 starts). Another learned potential relaxed the lowest again. DFT relaxed 5 of the proposed structures.", "reaction": "HBr(g) → HBr*", "its_energy_eV": {"covered": {"rev-vdW-DF2": -0.51, "r²SCAN+rVV10": -0.5, "optB88-vdW": -0.53, "RPBE": 0.11, "range": "0.64 eV, 155% of their mean size (0.03 eV without RPBE)", "signs": "differ, but only by RPBE's"}, "clean": {"rev-vdW-DF2": -0.29, "r²SCAN+rVV10": -0.28, "optB88-vdW": -0.32, "RPBE": -0.01}}, "rise_from_the_clean_face_eV": {"rev-vdW-DF2": -0.22, "r²SCAN+rVV10": -0.23, "optB88-vdW": -0.21, "RPBE": 0.13, "range": "0.36 eV, 182% of their mean size (0.02 eV without RPBE)", "signs": "differ, but only by RPBE's"}, "in_rev-vdW-DF2": {"bonded": "Br to 1 Al", "bonded_on_the_clean_face": "no bond to the slab", "bonds_to_the_slab_Å": {"Br1–Al(s)": [2.67]}, "own_bonds_Å": {"Br1–H2": 1.54}, "bader_charge_e": -0.12, "bader_charges_e": {"Br1": -0.34, "H2": 0.23}, "work_function_eV": {"the_layer_alone": 5.24, "with_it": 5.02}, "wavenumbers_cm-1": "61 82 100 503 672 1506", "to_the_nearest_spectators_Å": ["H2–Br(l) 2.00", "Br1–Br(l) 3.55", "Br1–Br(l) 3.70"], "structure_Å": "Br1 0.00 0.00 2.45; H2 0.24 1.52 2.59; Al(s) 0.27 0.36 -0.18; Br(l) 0.48 3.49 2.35; Br(l) 2.84 -0.01 0.32; Br(l) -3.03 1.93 1.57"}, "notes": ["HBr* is bound differently on the clean face (no bond to the slab), so the two faces' values are of unlike states."], "notes_on_the_results": {"doubts": ["HBr*, with the layer, moves an atom of the slab by about 1.3 Å, so it doesn't simply lie on the face as that was cut.", "In rev-vdW-DF2 1 of 5 starts of HBr* didn't stay as they were. The lowest of those bonded to a spectator, or changed or pushed off one, 0.02 eV above the given state."]}, "run_times": ["a search for a fragment's layers with the learned potential PET-MAD (104 atoms): 5,865 s on 16 vCPUs (AMD EPYC).", "anneals by molecular dynamics, and relaxations with a learned potential, and not DFT (94 atoms): 144 s on one shared H100.", "relaxations with a learned potential, and not DFT, 2 runs (94 to 96 atoms): 2 to 3 s each on one shared H100.", "rev-vdW-DF2 relaxation of a slab in our DFT code, 10 runs (94 to 96 atoms): 99 to 420 s each on 16 vCPUs (AMD EPYC, Intel Xeon).", "rev-vdW-DF2 single point on a slab in our DFT code, with a search for lower electronic states, 3 runs (94 to 96 atoms): 75 to 401 s each on 16 vCPUs (AMD EPYC, Intel Xeon).", "a search for a fragment's poses with the learned potential PET-MAD (86 atoms): 185 s on 16 vCPUs (AMD EPYC).", "a search for a fragment's poses among spectators with the learned potential PET-MAD (96 atoms): 708 s on 16 vCPUs (AMD EPYC).", "r²SCAN+rVV10 single point on a slab in our DFT code, with a search for lower electronic states, 2 runs (94 to 96 atoms): 225 to 430 s each on 16 vCPUs (AMD EPYC, Intel Xeon).", "optB88-vdW single point on a slab in our DFT code, with a search for lower electronic states, 2 runs (94 to 96 atoms): 49 to 60 s each on 16 vCPUs (AMD EPYC).", "RPBE single point on a slab in our DFT code, with a search for lower electronic states, 2 runs (94 to 96 atoms): 40 to 50 s each on 16 vCPUs (AMD EPYC).", "rev-vdW-DF2 force constants of an adsorbate by finite differences in our DFT code (96 atoms): 241 s on 16 vCPUs (Intel Xeon)."]}